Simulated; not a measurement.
{"formula": "MoCr2Si6", "space_group": "C222", "property": "Bader charges", "method": {"name": "r²SCAN, with Bader's analysis of the density", "program": "our DFT code", "known_error": "In our tests on over 100 crystals, our DFT code's and VASP's mean charges of an element differed by 0.01 e in the median, and by about 0.3 e at most, in perchlorates, where our DFT code's match a calculation with all the electrons."}, "notes": ["Sites are numbered by element in the order of the structure's list, and are given only where an element's atoms differ by 0.05 e or more.", "A Bader charge is not an oxidation state: in a salt it's usually smaller, and in an alloy it also counts how the atoms share the space.", "Our own script averages the atoms' charges, and gives any maximum of the density on a bond between two like atoms of a non-metal or metalloid to those atoms.", "The remaining notes are on the crystal's structure and ground state.", "r²SCAN puts the magnetic metals Cr, Fe and Co too low in energy beside many of their compounds, so one that has been made can seem unstable, most of all where that element is among its competing phases.", "In an intermetallic compound, boride, carbide or silicide of a transition metal, the gap in r²SCAN can be too wide as well as too narrow."], "values": {"mean_charges_e": {"Mo": 0.08, "Cr": 0.47, "Si": -0.17}, "charges_of_unlike_sites_e": {"Si1": -0.11, "Si2": -0.2}, "mean_basin_volumes_Å3": {"Mo": 13.9, "Cr": 10.1, "Si": 12.6}}, "structure": {"cell": {"a": 4.468, "b": 7.693, "c": 6.399}, "sites": [["Mo", "2a", 0, 0, 0], ["Cr", "4k", 0.25, 0.25, 0.6649], ["Si", "4g", 0, 0.3335, 0], ["Si", "8l", 0.2442, 0.4154, 0.3392]], "relaxed_in": "r²SCAN", "starting_structure": "a calculated one from the Alexandria database"}, "ground_state": {"method": "r²SCAN", "program": "our DFT code", "energy_above_hull_meV_per_atom": 48, "magnetic_order": "none"}, "run_times": {"this_property": ["Our DFT code, r²SCAN single point with Bader charges (9 atoms, 360 k-points): 29 s on 4 vCPUs (AMD EPYC)."]}}